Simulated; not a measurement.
{"formula": "ErIr3B2", "space_group": "P6/mmm", "property": "Mössbauer parameters", "of": {"nucleus": "193Ir"}, "method": {"name": "r²SCAN", "program": "our DFT code", "known_error": "These runs use's own PAW data, which differ from the ground state's."}, "notes": ["Spin–orbit coupling is left out, which can move the gradients at and beside Ir. In our tests it moved some heavy elements' by next to nothing, and Bi's in Bi₂Se₃ by over half.", "The remaining notes are on the crystal's structure and ground state.", "Er is calculated as trivalent, with its 4f electrons held in the core, so their moment and levels are left out. Its PAW file is pslibrary's, regenerated with an added f projector that was set by agreement with VASP.", "The ground state's values with spin–orbit coupling are our DFT code's without it, plus the changes that VASP finds in r²SCAN, since our DFT code can't add it with our PAW files that hold 4f electrons in the core."], "values": {"sites": {"Ir": {"isomer_shift_mm_per_s": 0.02, "quadrupole_splitting_mm_per_s": 2.72, "Vzz_1e21_V_per_m2": 17.0, "asymmetry": 0.49, "Vzz_axis": "along c"}}}, "structure": {"cell": {"a": 5.426, "c": 3.115}, "sites": [["Er", "1a", 0, 0, 0], ["Ir", "3g", 0.5, 0, 0.5], ["B", "2c", "1/3", "2/3", 0]], "relaxed_in": "r²SCAN", "starting_structure": "a calculated one from the Materials Project"}, "ground_state": {"method": "r²SCAN", "program": "our DFT code", "energy_above_hull_meV_per_atom": 5, "magnetic_order_without_4f_moments": "none"}, "notes_on_the_results": {"notes": ["The parameters are for atoms at rest. Velocities are for the γ ray of 73 keV. The splitting has the sign of eQVzz, for the ground level's tabulated quadrupole moment Q of +751 mb (Stone, IAEA, INDC(NDS)-0833, 2021).", "By Löwdin's projections in our DFT code, Ir's d orbitals hold 7.86 electrons, and dxy + dx²−y² − (dxz + dyz)/2 − dz² is +0.07, with z along the axis of Vzz. These counts move charge from anions to cations, so they compare only between sites with like neighbours, and to about 0.03 electron. A positive imbalance makes Vzz more positive, but uneven p orbitals, which aren't counted, often outweigh it.", "The isomer shift is against Ir metal, from the density at the nucleus by a straight line that is fitted to the measured shifts of 7 sites. So few sites make the known error itself unsure, and five of them are complex ions, which we calculated in salts of our own choice. Any hyperfine field from the 4f moments of Er is left out."]}, "run_times": {"this_property": ["Our DFT code, r²SCAN single point with electric field gradients (6 atoms, 5,850 k-points): 27 s on 4 vCPUs (Intel Xeon).", "Our DFT code, r²SCAN single point with electric field gradients on a coarser k-mesh as a check (6 atoms, 2,880 k-points): 10 s on 4 vCPUs (AMD EPYC).", "Our DFT code, r²SCAN single point (6 atoms, 1,296 k-points): 12 s on 4 vCPUs (AMD EPYC).", "Together these used 3.3 vCPU-minutes."]}}